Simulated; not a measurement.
{"formula": "Ca4InO5", "space_group": "I4/m", "property": "surface energy and work function", "of": {"face": "(1 1 0)", "termination": "half a plane of InO, with CaO at 1.09 Å beneath it as cut"}, "method": {"name": "r²SCAN on a slab", "program": "dft", "known_error": "In our r²SCAN tests, work functions were 0.2 eV too low on average and up to 0.7 (37 faces of 16 crystals), and five elements' mean surface energies within 21% of measurement; compounds' are untested."}, "notes": ["The surface stress is rough: in our test on one face of a metal, it went from 0.8 to 1.9 N/m with the mesh and the thickness.", "The cut leaves half of one plane on each side, and a face that ends in a whole plane can have very different values.", "The cut breaks 15.5 Ca–O (2.39 to 2.44 Å) and 7.7 In–O (2.50 Å) bonds per nm², for the two new faces together.", "The slab is bare and stoichiometric. A learned potential (PET-OMat) chose its cut and starting positions, from which r²SCAN relaxed it. A reconstruction may have been missed, and no other thickness was tried."], "values": {"surface_energy_J_per_m2": 0.62, "work_function_eV": 3.35, "tensile_surface_stress_averaged_over_directions_N_per_m": 1.5, "outer_atoms_move_out_from_slab_middle_A": {"In": 0.43, "O": -0.48}}, "structure": {"cell": {"a": 7.665, "c": 4.774}, "sites": [["Ca", "8h", 0.1988, 0.3969, 0], ["In", "2a", 0, 0, 0], ["O", "2b", 0, 0, 0.5], ["O", "8h", 0.1049, 0.6908, 0]], "relaxed_in": "r²SCAN", "starting_structure": "a calculated one from the Alexandria database", "slab": {"atoms": 60, "thickness_A": 16.3, "surface_cell": {"a": 4.77, "b": 10.84, "gamma": 90.0}}}, "ground_state": {"method": "r²SCAN", "program": "dft", "energy_above_hull_meV_per_atom": 124, "magnetic_order": "none"}, "run_times": {"this_property": ["The learned potential PET-OMat, first guess at the structure, which DFT may not use (10 atoms): 8 s on 4 vCPUs (AMD EPYC).", "The learned potential PET-OMat, screening and relaxations of candidate slabs, 4 runs (at most 112 atoms): from 70 s (1 face) to 4.4 min (14 faces) on 16 vCPUs, summing to 9.1 min.", "r²SCAN relaxation in a fixed cell, 4 runs (cell with vacuum): from 64 s (30 atoms, 40 k-points, 7 steps) to 4.2 min (60 atoms, 32 k-points, 11 steps) on 16 vCPUs (AMD EPYC), summing to 8.8 min.", "r²SCAN single point, 8 runs: from 34 s (10 atoms, 1,620 k-points) to 3.0 min (60 atoms, 60 k-points, cell with vacuum) on 16 vCPUs (AMD EPYC), summing to 11 min.", "Together these used 7.7 vCPU-hours.", "These runs were for 4 cuts of its faces together."]}}